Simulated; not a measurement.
{"series": "XPS lines: N in place of O, in a stack of orthorhombic Hf₀.₅Zr₀.₅O₂ between TiN(111) electrodes with 5.6 more O per nm², by its depth", "what_changes": "its depth. The atom with the hole differs too, as each member says", "about": "These values are gathered from the members' own records, and the series may have further members that aren't given here. A pair of members is compared in the methods that have both. The methods disagree on it if two put it in opposite orders, each by more than any stated margin, and it's otherwise too close to tell if one is within that margin. Signs are counted likewise. A percentage is null where the mean size is within the margin. Agreement between methods doesn't show that they're right.", "quantities": [{"quantity": "the change that the defect makes in an atom's Hf 4f binding energy, in eV", "methods_and_checks": ["XPS binding energies by ΔSCF in VASP 6.6.1, with plane waves to 420 eV and PAW potentials, in the meta-GGA r²SCAN, the meta-GGA LAK and the GGA PBEsol, each self-consistent. A binding energy is the total energy with one core electron taken from one atom, less the ground state's, with the atoms held. The valence electrons relax about the hole. The hole is spherical and has no spin, and the other core electrons are frozen, so there are no multiplets, spin–orbit splittings, satellites or widths. The structures were relaxed beforehand in our DFT code's r²SCAN. The runs have the one k-point (¼, ¼, 0), 0.2 eV of Gaussian smearing and no spin. The electron goes to the Fermi level, so the cell stays neutral. The hole's periodic images are removed by this study's own model of a Gaussian charge between grounded plates, with the oxide's calculated optical permittivity. The metal's electrons screen the hole, partly on its own atom, whose gain is counted in the bands within about 1 eV of the Fermi level. Holes are made only in the metal and within about 5.5 Å of it, since in so small a cell a further one and its images can pull the oxide's conduction band down to the Fermi level. The defect has the lowest form that a search found near its site, from starts that were built by rule or proposed by learned potentials. It's named as it was built, and its bonds show what it became. Only a few of the added and near atoms have a hole. Most near ones were picked for a bond to an added atom or for the largest change of their potential in our DFT code, so they aren't typical. The Fermi level sets its charge. Its own images are removed by that model too, with the static permittivity and a charge that is fitted to the far atoms' levels. Each binding energy is calculated as a difference from the same line in a gas. A shift uses no measured value. Against measurements, this study's HSE06 values (r²SCAN's at metals) were off on average by 0.32 eV (28.4%) in 55 shifts of atoms at interfaces or defects (with the right sign in 50 of the 51 of 0.3 eV or more), 0.33 eV (12.1%) in 16 shifts between layers (with the right sign in 16 of the 16 of 0.3 eV or more) and 0.42 eV (42% of a typical shift of 1 eV) in 38 lines counted from another element's or from a metal's Fermi level. Our marks are 25% with nine right signs in ten for each of the first two groups, and 0.5 eV for the third. By those, the first misses. Without GeO₂'s values, whose miss led us to change Ge's PAW file, the first group was 0.29 eV (26.6%) off, and the first misses. 49 more measured values have no calculated one. A measured peak's assignment to a bonding is itself often inferred, and some were measured on another shell, as Ga's and Ge's 3d. As a test of the frozen core, HSE06's shifts between gas molecules were set against all-electron ΔSCF in PySCF: Hf 4f was, on average over 3 shifts, 0.29 eV (21%) too large. Each value is one atom's, in one small model, and atoms of one bonding differ by a few tenths of an eV in a glass. The core is frozen but for the hole."], "members": [{"member": "N in place of O (built at O146), 1.5 Å outside the electrode's outer plane at interface 1: Hf159, bonded to the added N, with bonds to six O and one N", "note": "In r²SCAN, LAK and PBEsol the hole on Hf159 with the defect takes much of an electron from the metal, so its line is a well-screened state's, up to about 1 eV under the poorly screened one. In r²SCAN, LAK and PBEsol the hole on Hf159 in the clean stack takes much of an electron from the metal, so its line is a well-screened state's, up to about 1 eV under the poorly screened one.", "r²SCAN": -0.44, "LAK": -0.44, "PBEsol": -0.41}, {"member": "N in place of O (built at O172), 4.0 Å into the orthorhombic Hf₀.₅Zr₀.₅O₂ from the electrode's outer plane at interface 1: Hf159, bonded to the added N, with bonds to six O and one N", "note": "In r²SCAN, LAK and PBEsol the hole on Hf159 with the defect takes much of an electron from the metal, so its line is a well-screened state's, up to about 1 eV under the poorly screened one. In r²SCAN, LAK and PBEsol the hole on Hf159 in the clean stack takes much of an electron from the metal, so its line is a well-screened state's, up to about 1 eV under the poorly screened one.", "r²SCAN": -0.12, "LAK": -0.11, "PBEsol": -0.13}], "agreement": {"margin": 0.1, "all methods": {"on_each_member's_sign": {"agree": 2, "disagree": 0}, "on_each_pair's_order": {"agree": 1, "disagree": 0}}, "LAK against r²SCAN": {"on_each_member's_sign": {"agree": 2, "disagree": 0}, "on_each_pair's_order": {"agree": 1, "disagree": 0}, "mean_difference": 0.005, "mean_absolute_difference_as_percent_of_the_mean_size": 1.8, "mean_absolute_difference_in_changes_between_members_as_percent_of_their_mean_size": 3.1}, "PBEsol against r²SCAN": {"on_each_member's_sign": {"agree": 2, "disagree": 0}, "on_each_pair's_order": {"agree": 1, "disagree": 0}, "mean_difference": 0.01, "mean_absolute_difference_as_percent_of_the_mean_size": 7.1, "mean_absolute_difference_in_changes_between_members_as_percent_of_their_mean_size": 12.5}}}, {"quantity": "the added atom's N 1s binding energy from the Fermi level, in eV", "methods_and_checks": ["XPS binding energies by ΔSCF in VASP 6.6.1, with plane waves to 420 eV and PAW potentials, in the meta-GGA r²SCAN, the meta-GGA LAK and the GGA PBEsol, each self-consistent. A binding energy is the total energy with one core electron taken from one atom, less the ground state's, with the atoms held. The valence electrons relax about the hole. The hole is spherical and has no spin, and the other core electrons are frozen, so there are no multiplets, spin–orbit splittings, satellites or widths. The structures were relaxed beforehand in our DFT code's r²SCAN. The runs have the one k-point (¼, ¼, 0), 0.2 eV of Gaussian smearing and no spin. The electron goes to the Fermi level, so the cell stays neutral. The hole's periodic images are removed by this study's own model of a Gaussian charge between grounded plates, with the oxide's calculated optical permittivity. The metal's electrons screen the hole, partly on its own atom, whose gain is counted in the bands within about 1 eV of the Fermi level. Holes are made only in the metal and within about 5.5 Å of it, since in so small a cell a further one and its images can pull the oxide's conduction band down to the Fermi level. The defect has the lowest form that a search found near its site, from starts that were built by rule or proposed by learned potentials. It's named as it was built, and its bonds show what it became. Only a few of the added and near atoms have a hole. Most near ones were picked for a bond to an added atom or for the largest change of their potential in our DFT code, so they aren't typical. The Fermi level sets its charge. Its own images are removed by that model too, with the static permittivity and a charge that is fitted to the far atoms' levels. Each binding energy is calculated as a difference from the same line in a gas, and put on an absolute scale by the measured N 1s at 405.56 eV in NH₃ (as given in Huang, J. Chem. Theory Comput., 20, 7990, 2024). A shift uses no measured value. Against measurements, this study's HSE06 values (r²SCAN's at metals) were off on average by 0.32 eV (28.4%) in 55 shifts of atoms at interfaces or defects (with the right sign in 50 of the 51 of 0.3 eV or more), 0.33 eV (12.1%) in 16 shifts between layers (with the right sign in 16 of the 16 of 0.3 eV or more) and 0.42 eV (42% of a typical shift of 1 eV) in 38 lines counted from another element's or from a metal's Fermi level. Our marks are 25% with nine right signs in ten for each of the first two groups, and 0.5 eV for the third. By those, the first misses. Without GeO₂'s values, whose miss led us to change Ge's PAW file, the first group was 0.29 eV (26.6%) off, and the first misses. 49 more measured values have no calculated one. A measured peak's assignment to a bonding is itself often inferred, and some were measured on another shell, as Ga's and Ge's 3d. As a test of the frozen core, HSE06's shifts between gas molecules were set against all-electron ΔSCF in PySCF: N 1s was, on average over 5 shifts, 0.07 eV (2%) off. Each value is one atom's, in one small model, and atoms of one bonding differ by a few tenths of an eV in a glass. The core is frozen but for the hole."], "members": [{"member": "N in place of O (built at O146), 1.5 Å outside the electrode's outer plane at interface 1: N375, added, with bonds to three Ti and two Hf", "r²SCAN": 397.24, "LAK": 397.19, "PBEsol": 397.43}, {"member": "N in place of O (built at O172), 4.0 Å into the orthorhombic Hf₀.₅Zr₀.₅O₂ from the electrode's outer plane at interface 1: N375, added, with bonds to two Hf and two Zr", "r²SCAN": 396.73, "LAK": 396.66, "PBEsol": 396.89}, {"member": "N in place of O (built at O351), 1.3 Å outside the electrode's outer plane at interface 2: N375, added, with bonds to three Ti and one Zr", "r²SCAN": 396.68, "LAK": 396.6, "PBEsol": 396.89}], "agreement": {"margin": 0.1, "all methods": {"on_each_member's_sign": {"agree": 3, "disagree": 0}, "on_each_pair's_order": {"agree": 2, "disagree": 0, "too_close_to_tell": 1}}, "LAK against r²SCAN": {"on_each_member's_sign": {"agree": 3, "disagree": 0}, "on_each_pair's_order": {"agree": 2, "disagree": 0, "too_close_to_tell": 1}, "mean_difference": -0.0667, "mean_absolute_difference_as_percent_of_the_mean_size": 0.0, "mean_absolute_difference_in_changes_between_members_as_percent_of_their_mean_size": 5.4}, "PBEsol against r²SCAN": {"on_each_member's_sign": {"agree": 3, "disagree": 0}, "on_each_pair's_order": {"agree": 2, "disagree": 0, "too_close_to_tell": 1}, "mean_difference": 0.187, "mean_absolute_difference_as_percent_of_the_mean_size": 0.0, "mean_absolute_difference_in_changes_between_members_as_percent_of_their_mean_size": 8.9}}}, {"quantity": "the change that the defect makes in an atom's Ti 2p binding energy, in eV", "methods_and_checks": ["XPS binding energies by ΔSCF in VASP 6.6.1, with plane waves to 420 eV and PAW potentials, in the meta-GGA r²SCAN, the meta-GGA LAK and the GGA PBEsol, each self-consistent. A binding energy is the total energy with one core electron taken from one atom, less the ground state's, with the atoms held. The valence electrons relax about the hole. The hole is spherical and has no spin, and the other core electrons are frozen, so there are no multiplets, spin–orbit splittings, satellites or widths. The structures were relaxed beforehand in our DFT code's r²SCAN. The runs have the one k-point (¼, ¼, 0), 0.2 eV of Gaussian smearing and no spin. The electron goes to the Fermi level, so the cell stays neutral. The hole's periodic images are removed by this study's own model of a Gaussian charge between grounded plates, with the oxide's calculated optical permittivity. The metal's electrons screen the hole, partly on its own atom, whose gain is counted in the bands within about 1 eV of the Fermi level. Holes are made only in the metal and within about 5.5 Å of it, since in so small a cell a further one and its images can pull the oxide's conduction band down to the Fermi level. The defect has the lowest form that a search found near its site, from starts that were built by rule or proposed by learned potentials. It's named as it was built, and its bonds show what it became. Only a few of the added and near atoms have a hole. Most near ones were picked for a bond to an added atom or for the largest change of their potential in our DFT code, so they aren't typical. The Fermi level sets its charge. Its own images are removed by that model too, with the static permittivity and a charge that is fitted to the far atoms' levels. Each binding energy is calculated as a difference from the same line in a gas, and put on an absolute scale by the measured Ti 2p₃/₂ at 465.4 eV in TiCl₄ (as given in Kahk, Faraday Discuss., 236, 364, 2022). A shift uses no measured value. Against measurements, this study's HSE06 values (r²SCAN's at metals) were off on average by 0.32 eV (28.4%) in 55 shifts of atoms at interfaces or defects (with the right sign in 50 of the 51 of 0.3 eV or more), 0.33 eV (12.1%) in 16 shifts between layers (with the right sign in 16 of the 16 of 0.3 eV or more) and 0.42 eV (42% of a typical shift of 1 eV) in 38 lines counted from another element's or from a metal's Fermi level. Our marks are 25% with nine right signs in ten for each of the first two groups, and 0.5 eV for the third. By those, the first misses. Without GeO₂'s values, whose miss led us to change Ge's PAW file, the first group was 0.29 eV (26.6%) off, and the first misses. 49 more measured values have no calculated one. A measured peak's assignment to a bonding is itself often inferred, and some were measured on another shell, as Ga's and Ge's 3d. As a test of the frozen core, HSE06's shifts between gas molecules were set against all-electron ΔSCF in PySCF: Ti 2p was, in one shift, 0.29 eV (7%) too large. Each value is one atom's, in one small model, and atoms of one bonding differ by a few tenths of an eV in a glass. The core is frozen but for the hole."], "members": [{"member": "N in place of O (built at O146), 1.5 Å outside the electrode's outer plane at interface 1: Ti127, bonded to the added N, with bonds to four N and two O", "r²SCAN": -0.02, "LAK": -0.01, "PBEsol": -0.04}, {"member": "N in place of O (built at O351), 1.3 Å outside the electrode's outer plane at interface 2: Ti12, bonded to the added N, with bonds to four N and two O", "r²SCAN": 0.01, "LAK": 0.02, "PBEsol": 0.0}], "agreement": {"margin": 0.1, "all methods": {"on_each_member's_sign": {"agree": 0, "disagree": 0, "too_close_to_tell": 2}, "on_each_pair's_order": {"agree": 0, "disagree": 0, "too_close_to_tell": 1}}, "LAK against r²SCAN": {"on_each_member's_sign": {"agree": 0, "disagree": 0, "too_close_to_tell": 2}, "on_each_pair's_order": {"agree": 0, "disagree": 0, "too_close_to_tell": 1}, "mean_difference": 0.01, "mean_absolute_difference_as_percent_of_the_mean_size": null, "mean_absolute_difference_in_changes_between_members_as_percent_of_their_mean_size": null}, "PBEsol against r²SCAN": {"on_each_member's_sign": {"agree": 0, "disagree": 0, "too_close_to_tell": 2}, "on_each_pair's_order": {"agree": 0, "disagree": 0, "too_close_to_tell": 1}, "mean_difference": -0.015, "mean_absolute_difference_as_percent_of_the_mean_size": null, "mean_absolute_difference_in_changes_between_members_as_percent_of_their_mean_size": null}}}]}